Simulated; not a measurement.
{"series": "On surfaces of ZrF₄, a metal atom takes 4 OCH₃ in exchange for the surface's halide", "what_changes": "the face or the site", "about": "These values are gathered from the members' own records, and the series may have further members that aren't given here. A pair of members is compared in the methods that have both. The methods disagree on it if two put it in opposite orders, each by more than any stated margin, and it's otherwise too close to tell if one is within that margin. Signs are counted likewise. A percentage is null where the mean size is within the margin. Agreement between methods doesn't show that they're right.", "quantities": [{"quantity": "the energy to take up the last ligand from its acid, in eV", "methods_and_checks": ["A model of a step in thermal atomic layer etching. Materials and reagents are varied systematically, so this pair needn't be a known or workable etch. Each value is the energy of its equation's right side less the left, so a large positive one is a very unfavourable step. What isn't in square brackets is a gas. Each gas is the one written molecule, though some would condense or form dimers, as those of Al and Ga do strongly. Plane-wave PAW DFT, with no zero-point terms. Learned potentials proposed the structures, r²SCAN+rVV10 converged them, and any other method is a single point on those. RPBE has no dispersion term, so can put a state that dispersion binds, as it does a large adsorbed molecule, far too high. This sort missed our check against the temperatures at which chlorosilanes and TiCl₄ begin to etch fluoride powders, which tests only an order. Over 17 cases, the energy of an atom's whole removal from one flat face in r²SCAN+rVV10 put 28 of 38 like pairs (74%) in the measured order, where the mark was 75% and chance gives 50%. Those cases rest on seven slabs, and no other ligand or sort of surface was tested. With two or more ligands on the atom, one search alone can miss a far lower form. "], "members": [{"member": "amorphous ZrF₄", "note": "[Zr with 3 OCH₃] + CH₃OH → [Zr with 4 OCH₃] + HF. By a learned potential, the surface with 4 OCH₃ on its Zr atom and 4 F fewer is metastable by about 0.7 eV. Its own record lists a doubt.", "r²SCAN+rVV10": 0.69, "HSE06-D3(BJ)": 0.73, "rev-vdW-DF2": 0.7, "RPBE": 1.22, "ωB97M-V": 0.66}, {"member": "β-ZrF₄(-111)", "note": "[Zr with 3 OCH₃] + CH₃OH → [Zr with 4 OCH₃] + HF. By a learned potential, the surface with 4 OCH₃ on its Zr atom and 4 F fewer is metastable by about 0.2 eV.", "r²SCAN+rVV10": 0.44, "HSE06-D3(BJ)": 0.46, "rev-vdW-DF2": 0.44, "RPBE": 0.91, "ωB97M-V": 0.43}, {"member": "β-ZrF₄(100)", "note": "[Zr with 3 OCH₃] + CH₃OH → [Zr with 4 OCH₃] + HF. By a learned potential, the surface with 4 OCH₃ on its Zr atom and 4 F fewer is metastable by about 0.5 eV.", "r²SCAN+rVV10": 0.54, "HSE06-D3(BJ)": 0.47, "rev-vdW-DF2": 0.51, "RPBE": 0.83, "ωB97M-V": 0.52}, {"member": "β-ZrF₄(100) with one added ZrF₄ unit", "note": "[Zr with 3 OCH₃] + CH₃OH → [Zr with 4 OCH₃] + HF. It starts from a rebuilt surface, 0.06 eV below the prepared one in r²SCAN+rVV10, in which the Zr atom has 6 F as neighbours. HSE06-D3(BJ), rev-vdW-DF2 and above all RPBE put the prepared surface below the rebuilt one, which shifts their values wherever only one side is rebuilt. With 3 OCH₃, the Zr atom has moved 2.9 Å from its place in the rebuilt surface. With 4 OCH₃, the Zr atom has moved 2.9 Å from its place in the rebuilt surface.", "r²SCAN+rVV10": 0.29, "HSE06-D3(BJ)": 0.23, "rev-vdW-DF2": 0.27, "RPBE": 0.48, "ωB97M-V": 0.26}], "agreement": {"margin": 0.03, "all methods but RPBE": {"on_each_member's_sign": {"agree": 4, "disagree": 0}, "on_each_pair's_order": {"agree": 5, "disagree": 0, "too_close_to_tell": 1}}, "all methods": {"on_each_member's_sign": {"agree": 4, "disagree": 0}, "on_each_pair's_order": {"agree": 5, "disagree": 1}}, "HSE06-D3(BJ) against r²SCAN+rVV10": {"on_each_member's_sign": {"agree": 4, "disagree": 0}, "on_each_pair's_order": {"agree": 5, "disagree": 0, "too_close_to_tell": 1}, "mean_difference": -0.0175, "mean_absolute_difference_as_percent_of_the_mean_size": 9.7, "mean_absolute_difference_in_changes_between_members_as_percent_of_their_mean_size": 31.5}, "rev-vdW-DF2 against r²SCAN+rVV10": {"on_each_member's_sign": {"agree": 4, "disagree": 0}, "on_each_pair's_order": {"agree": 6, "disagree": 0}, "mean_difference": -0.01, "mean_absolute_difference_as_percent_of_the_mean_size": 3.1, "mean_absolute_difference_in_changes_between_members_as_percent_of_their_mean_size": 10.8}, "ωB97M-V against r²SCAN+rVV10": {"on_each_member's_sign": {"agree": 4, "disagree": 0}, "on_each_pair's_order": {"agree": 6, "disagree": 0}, "mean_difference": -0.0225, "mean_absolute_difference_as_percent_of_the_mean_size": 4.6, "mean_absolute_difference_in_changes_between_members_as_percent_of_their_mean_size": 5.4}, "RPBE against r²SCAN+rVV10": {"on_each_member's_sign": {"agree": 4, "disagree": 0}, "on_each_pair's_order": {"agree": 5, "disagree": 1}, "mean_difference": 0.37, "mean_absolute_difference_as_percent_of_the_mean_size": 75.5, "mean_absolute_difference_in_changes_between_members_as_percent_of_their_mean_size": 92.3}}}, {"quantity": "the energy for the atom to leave with its ligands, in eV", "methods_and_checks": ["A model of a step in thermal atomic layer etching. Materials and reagents are varied systematically, so this pair needn't be a known or workable etch. Each value is the energy of its equation's right side less the left, so a large positive one is a very unfavourable step. What isn't in square brackets is a gas. Each gas is the one written molecule, though some would condense or form dimers, as those of Al and Ga do strongly. Plane-wave PAW DFT, with no zero-point terms. Learned potentials proposed the structures, r²SCAN+rVV10 converged them, and any other method is a single point on those. RPBE has no dispersion term, so can put a state that dispersion binds, as it does a large adsorbed molecule, far too high. This sort missed our check against the temperatures at which chlorosilanes and TiCl₄ begin to etch fluoride powders, which tests only an order. Over 17 cases, the energy of an atom's whole removal from one flat face in r²SCAN+rVV10 put 28 of 38 like pairs (74%) in the measured order, where the mark was 75% and chance gives 50%. Those cases rest on seven slabs, and no other ligand or sort of surface was tested. With two or more ligands on the atom, one search alone can miss a far lower form. "], "members": [{"member": "amorphous ZrF₄", "note": "[Zr with 4 OCH₃] → [vacancy] + Zr(OCH₃)₄. By a learned potential, the surface with 4 OCH₃ on its Zr atom and 4 F fewer is metastable by about 0.7 eV. Its own record lists a doubt.", "r²SCAN+rVV10": 3.67, "HSE06-D3(BJ)": 3.34, "rev-vdW-DF2": 3.05, "ωB97M-V": 3.62}, {"member": "β-ZrF₄(-111)", "note": "[Zr with 4 OCH₃] → [vacancy] + Zr(OCH₃)₄. By a learned potential, the surface with 4 OCH₃ on its Zr atom and 4 F fewer is metastable by about 0.2 eV.", "r²SCAN+rVV10": 3.45, "HSE06-D3(BJ)": 2.96, "rev-vdW-DF2": 2.64, "RPBE": -0.02, "ωB97M-V": 3.42}, {"member": "β-ZrF₄(100)", "note": "[Zr with 4 OCH₃] → [vacancy] + Zr(OCH₃)₄. By a learned potential, the surface with 4 OCH₃ on its Zr atom and 4 F fewer is metastable by about 0.5 eV.", "r²SCAN+rVV10": 4.14, "HSE06-D3(BJ)": 3.72, "rev-vdW-DF2": 3.21, "RPBE": 0.29, "ωB97M-V": 4.16}, {"member": "β-ZrF₄(100) with one added ZrF₄ unit", "note": "[Zr with 4 OCH₃] → [vacancy] + Zr(OCH₃)₄. It starts from a rebuilt surface, 0.06 eV below the prepared one in r²SCAN+rVV10, in which the Zr atom has 6 F as neighbours. HSE06-D3(BJ), rev-vdW-DF2 and above all RPBE put the prepared surface below the rebuilt one, which shifts their values wherever only one side is rebuilt. With 4 OCH₃, the Zr atom has moved 2.9 Å from its place in the rebuilt surface.", "r²SCAN+rVV10": 3.43, "HSE06-D3(BJ)": 3.03, "rev-vdW-DF2": 2.77, "RPBE": 0.58, "ωB97M-V": 3.39}]}, {"quantity": "the energy of the whole removal from this site, in eV", "methods_and_checks": ["A model of a step in thermal atomic layer etching. Materials and reagents are varied systematically, so this pair needn't be a known or workable etch. Each value is the energy of its equation's right side less the left, so a large positive one is a very unfavourable step. What isn't in square brackets is a gas. Each gas is the one written molecule, though some would condense or form dimers, as those of Al and Ga do strongly. Plane-wave PAW DFT, with no zero-point terms. Learned potentials proposed the structures, r²SCAN+rVV10 converged them, and any other method is a single point on those. RPBE has no dispersion term, so can put a state that dispersion binds, as it does a large adsorbed molecule, far too high. This sort missed our check against the temperatures at which chlorosilanes and TiCl₄ begin to etch fluoride powders, which tests only an order. Over 17 cases, the energy of an atom's whole removal from one flat face in r²SCAN+rVV10 put 28 of 38 like pairs (74%) in the measured order, where the mark was 75% and chance gives 50%. Those cases rest on seven slabs, and no other ligand or sort of surface was tested. With two or more ligands on the atom, one search alone can miss a far lower form. "], "members": [{"member": "amorphous ZrF₄", "note": "[surface] + 4 CH₃OH → [vacancy] + Zr(OCH₃)₄ + 4 HF. Its own record lists a doubt.", "r²SCAN+rVV10": 4.91, "HSE06-D3(BJ)": 4.47, "rev-vdW-DF2": 4.2, "ωB97M-V": 4.82}, {"member": "β-ZrF₄(-111)", "note": "[surface] + 4 CH₃OH → [vacancy] + Zr(OCH₃)₄ + 4 HF.", "r²SCAN+rVV10": 4.68, "HSE06-D3(BJ)": 4.15, "rev-vdW-DF2": 3.84, "RPBE": 2.65, "ωB97M-V": 4.58}, {"member": "β-ZrF₄(100)", "note": "[surface] + 4 CH₃OH → [vacancy] + Zr(OCH₃)₄ + 4 HF.", "r²SCAN+rVV10": 5.38, "HSE06-D3(BJ)": 4.83, "rev-vdW-DF2": 4.38, "RPBE": 2.78, "ωB97M-V": 5.33}, {"member": "β-ZrF₄(100) with one added ZrF₄ unit", "note": "[surface] + 4 CH₃OH → [vacancy] + Zr(OCH₃)₄ + 4 HF. It starts from a rebuilt surface, 0.06 eV below the prepared one in r²SCAN+rVV10, in which the Zr atom has 6 F as neighbours. HSE06-D3(BJ), rev-vdW-DF2 and above all RPBE put the prepared surface below the rebuilt one, which shifts their values wherever only one side is rebuilt.", "r²SCAN+rVV10": 4.03, "HSE06-D3(BJ)": 3.27, "rev-vdW-DF2": 3.02, "ωB97M-V": 3.96}]}, {"quantity": "the energy to take up the last ligand from another reagent, in eV", "methods_and_checks": ["A model of a step in thermal atomic layer etching. Materials and reagents are varied systematically, so this pair needn't be a known or workable etch. Each value is the energy of its equation's right side less the left, so a large positive one is a very unfavourable step. What isn't in square brackets is a gas. Each gas is the one written molecule, though some would condense or form dimers, as those of Al and Ga do strongly. Plane-wave PAW DFT, with no zero-point terms. Learned potentials proposed the structures, r²SCAN+rVV10 converged them, and any other method is a single point on those. RPBE has no dispersion term, so can put a state that dispersion binds, as it does a large adsorbed molecule, far too high. This sort missed our check against the temperatures at which chlorosilanes and TiCl₄ begin to etch fluoride powders, which tests only an order. Over 17 cases, the energy of an atom's whole removal from one flat face in r²SCAN+rVV10 put 28 of 38 like pairs (74%) in the measured order, where the mark was 75% and chance gives 50%. Those cases rest on seven slabs, and no other ligand or sort of surface was tested. With two or more ligands on the atom, one search alone can miss a far lower form. "], "members": [{"member": "amorphous ZrF₄", "note": "[Zr with 3 OCH₃] + Si(CH₃)₃(OCH₃) → [Zr with 4 OCH₃] + SiF(CH₃)₃. By a learned potential, the surface with 4 OCH₃ on its Zr atom and 4 F fewer is metastable by about 0.7 eV. Its own record lists a doubt.", "r²SCAN+rVV10": 0.15, "HSE06-D3(BJ)": 0.22, "rev-vdW-DF2": 0.19, "RPBE": 0.61, "ωB97M-V": 0.14}, {"member": "β-ZrF₄(-111)", "note": "[Zr with 3 OCH₃] + Si(CH₃)₃(OCH₃) → [Zr with 4 OCH₃] + SiF(CH₃)₃. By a learned potential, the surface with 4 OCH₃ on its Zr atom and 4 F fewer is metastable by about 0.2 eV.", "r²SCAN+rVV10": -0.11, "HSE06-D3(BJ)": -0.05, "rev-vdW-DF2": -0.06, "RPBE": 0.3, "ωB97M-V": -0.08}, {"member": "β-ZrF₄(100)", "note": "[Zr with 3 OCH₃] + Si(CH₃)₃(OCH₃) → [Zr with 4 OCH₃] + SiF(CH₃)₃. By a learned potential, the surface with 4 OCH₃ on its Zr atom and 4 F fewer is metastable by about 0.5 eV.", "r²SCAN+rVV10": -0.01, "HSE06-D3(BJ)": -0.04, "rev-vdW-DF2": 0.0, "RPBE": 0.22, "ωB97M-V": 0.01}, {"member": "β-ZrF₄(100) with one added ZrF₄ unit", "note": "[Zr with 3 OCH₃] + Si(CH₃)₃(OCH₃) → [Zr with 4 OCH₃] + SiF(CH₃)₃. It starts from a rebuilt surface, 0.06 eV below the prepared one in r²SCAN+rVV10, in which the Zr atom has 6 F as neighbours. HSE06-D3(BJ), rev-vdW-DF2 and above all RPBE put the prepared surface below the rebuilt one, which shifts their values wherever only one side is rebuilt. With 3 OCH₃, the Zr atom has moved 2.9 Å from its place in the rebuilt surface. With 4 OCH₃, the Zr atom has moved 2.9 Å from its place in the rebuilt surface.", "r²SCAN+rVV10": -0.26, "HSE06-D3(BJ)": -0.27, "rev-vdW-DF2": -0.23, "RPBE": -0.13, "ωB97M-V": -0.26}], "agreement": {"margin": 0.03, "all methods but RPBE": {"on_each_member's_sign": {"agree": 3, "disagree": 0, "too_close_to_tell": 1}, "on_each_pair's_order": {"agree": 5, "disagree": 0, "too_close_to_tell": 1}}, "all methods": {"on_each_member's_sign": {"agree": 2, "disagree": 2}, "on_each_pair's_order": {"agree": 5, "disagree": 1}}, "HSE06-D3(BJ) against r²SCAN+rVV10": {"on_each_member's_sign": {"agree": 3, "disagree": 0, "too_close_to_tell": 1}, "on_each_pair's_order": {"agree": 5, "disagree": 0, "too_close_to_tell": 1}, "mean_difference": 0.0225, "mean_absolute_difference_as_percent_of_the_mean_size": 32.1, "mean_absolute_difference_in_changes_between_members_as_percent_of_their_mean_size": 27.8}, "rev-vdW-DF2 against r²SCAN+rVV10": {"on_each_member's_sign": {"agree": 3, "disagree": 0, "too_close_to_tell": 1}, "on_each_pair's_order": {"agree": 6, "disagree": 0}, "mean_difference": 0.0325, "mean_absolute_difference_as_percent_of_the_mean_size": 24.5, "mean_absolute_difference_in_changes_between_members_as_percent_of_their_mean_size": 9.8}, "ωB97M-V against r²SCAN+rVV10": {"on_each_member's_sign": {"agree": 3, "disagree": 0, "too_close_to_tell": 1}, "on_each_pair's_order": {"agree": 6, "disagree": 0}, "mean_difference": 0.01, "mean_absolute_difference_as_percent_of_the_mean_size": 11.3, "mean_absolute_difference_in_changes_between_members_as_percent_of_their_mean_size": 10.5}, "RPBE against r²SCAN+rVV10": {"on_each_member's_sign": {"agree": 2, "disagree": 1, "too_close_to_tell": 1}, "on_each_pair's_order": {"agree": 5, "disagree": 1}, "mean_difference": 0.307, "mean_absolute_difference_as_percent_of_the_mean_size": 232.1, "mean_absolute_difference_in_changes_between_members_as_percent_of_their_mean_size": 88.0}}}, {"quantity": "the energy of the whole removal from this site by that reagent, in eV", "methods_and_checks": ["A model of a step in thermal atomic layer etching. Materials and reagents are varied systematically, so this pair needn't be a known or workable etch. Each value is the energy of its equation's right side less the left, so a large positive one is a very unfavourable step. What isn't in square brackets is a gas. Each gas is the one written molecule, though some would condense or form dimers, as those of Al and Ga do strongly. Plane-wave PAW DFT, with no zero-point terms. Learned potentials proposed the structures, r²SCAN+rVV10 converged them, and any other method is a single point on those. RPBE has no dispersion term, so can put a state that dispersion binds, as it does a large adsorbed molecule, far too high. This sort missed our check against the temperatures at which chlorosilanes and TiCl₄ begin to etch fluoride powders, which tests only an order. Over 17 cases, the energy of an atom's whole removal from one flat face in r²SCAN+rVV10 put 28 of 38 like pairs (74%) in the measured order, where the mark was 75% and chance gives 50%. Those cases rest on seven slabs, and no other ligand or sort of surface was tested. With two or more ligands on the atom, one search alone can miss a far lower form. "], "members": [{"member": "amorphous ZrF₄", "note": "[surface] + 4 Si(CH₃)₃(OCH₃) → [vacancy] + Zr(OCH₃)₄ + 4 SiF(CH₃)₃. Its own record lists a doubt.", "r²SCAN+rVV10": 2.72, "HSE06-D3(BJ)": 2.44, "rev-vdW-DF2": 2.19, "RPBE": 1.0, "ωB97M-V": 2.75}, {"member": "β-ZrF₄(-111)", "note": "[surface] + 4 Si(CH₃)₃(OCH₃) → [vacancy] + Zr(OCH₃)₄ + 4 SiF(CH₃)₃.", "r²SCAN+rVV10": 2.5, "HSE06-D3(BJ)": 2.12, "rev-vdW-DF2": 1.83, "RPBE": 0.19, "ωB97M-V": 2.52}, {"member": "β-ZrF₄(100)", "note": "[surface] + 4 Si(CH₃)₃(OCH₃) → [vacancy] + Zr(OCH₃)₄ + 4 SiF(CH₃)₃.", "r²SCAN+rVV10": 3.2, "HSE06-D3(BJ)": 2.8, "rev-vdW-DF2": 2.37, "RPBE": 0.32, "ωB97M-V": 3.27}, {"member": "β-ZrF₄(100) with one added ZrF₄ unit", "note": "[surface] + 4 Si(CH₃)₃(OCH₃) → [vacancy] + Zr(OCH₃)₄ + 4 SiF(CH₃)₃. It starts from a rebuilt surface, 0.06 eV below the prepared one in r²SCAN+rVV10, in which the Zr atom has 6 F as neighbours. HSE06-D3(BJ), rev-vdW-DF2 and above all RPBE put the prepared surface below the rebuilt one, which shifts their values wherever only one side is rebuilt.", "r²SCAN+rVV10": 1.85, "HSE06-D3(BJ)": 1.24, "ωB97M-V": 1.89}]}]}